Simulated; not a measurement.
{"formula": "Ca3Mg7Zn2", "space_group": "R-3m", "property": "plasma frequency and Fermi velocity", "method": {"name": "r²SCAN", "program": "The DFT code and BoltzTraP2 26.3.1", "known_error": "In our tests on 28 metals, its plasma frequencies missed the measured ones by 13% in the median and were mostly too high, most of all in the magnets Fe and FeSn, at 1.7 and 2.6 times the measured."}, "notes": ["BoltzTraP2 interpolated the bands from 4336 irreducible k-points. The sums over the Fermi surface are at 300 K, without spin–orbit coupling. The plasma frequency is Drude's, unscreened. All electrons are taken to have one mean free path λ, which isn't calculated. Correlations that make electrons heavier are left out."], "structure": {"cell": {"a": 6.103, "c": 28.323}, "sites": [["Ca", "3a", 0, 0, 0], ["Ca", "6c", 0, 0, 0.1437], ["Mg", "3b", 0, 0, 0.5], ["Mg", "18h", 0.1658, 0.8342, 0.2568], ["Zn", "6c", 0, 0, 0.3336]], "relaxed_in": "r²SCAN", "starting_structure": "a calculated one from the Alexandria database"}, "values": {"plasma_frequency_eV": 4.56, "rms_fermi_velocity_1e5_m_per_s": 5.98, "resistivity_times_mean_free_path_1e-16_ohm_m2": 15.5, "lowest_plasma_frequency_eV": 4.32, "highest_plasma_frequency_eV": 5.02, "resistivity_times_mean_free_path_along_best_axis_1e-16_ohm_m2": 13.7, "resistivity_times_mean_free_path_along_worst_axis_1e-16_ohm_m2": 16.6}, "ground_state": {"method": "r²SCAN", "program": "dft", "energy_above_hull_meV_per_atom": 31, "magnetic_order": "none"}, "notes_on_the_results": {"notes": ["The plasma frequency is 4.32 eV in the ab plane and 5.02 along c, with a root mean square of 4.56. On their own k-mesh, these sums have 0.56 states per eV and atom at the Fermi level.", "The resistivity times λ is 16.6 × 10⁻¹⁶ Ω m² in the ab plane and 13.7 along c, with a harmonic mean of 15.5."]}, "run_times": {"this_property": ["r²SCAN single point with band energies, 13 runs (12 atoms, 196 k-points): from 9 s (bands at 35 k-points) to 47 s (bands at 1,513 k-points) on 16 vCPUs, summing to 5.3 min.", "BoltzTraP2, band interpolation and Boltzmann transport, 5 runs (12 atoms, 10 bands): from 3 s (35 irreducible k-points) to 18 s (1,513 irreducible k-points) on 4 vCPUs (AMD EPYC), summing to 40 s.", "BoltzTraP2, band interpolation and Boltzmann transport (12 atoms, 10 bands, 4,336 irreducible k-points): 1.8 min on 32 vCPUs (AMD EPYC).", "Together these used 2.4 vCPU-hours."]}}